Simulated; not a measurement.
{"formula": "SrCO3", "space_group": "Pnma", "property": "band gap", "method": {"name": "HSE06, without phonons or spin–orbit coupling, but for the values that name the coupling", "program": "dft"}, "notes": ["Coordinates of k are in the reciprocal axes of the conventional cell."], "structure": {"cell": {"a": 5.992, "b": 5.115, "c": 8.43}, "sites": [["Sr", "4c", 0.2434, 0.25, 0.0837], ["C", "4c", 0.0868, 0.25, 0.7415], ["O", "4c", 0.0962, 0.25, 0.5892], ["O", "8d", 0.0874, 0.0321, 0.8183]], "relaxed_in": "r²SCAN", "starting_structure": "a measured one from the Crystallography Open Database"}, "values": {"band_gap_eV": 6.45, "gap_type": "indirect, but nearly direct", "valence_top_at": "zone-boundary point k = (0.5, 0, 0)", "conduction_bottom_at": "Γ", "least_direct_gap_eV": 6.47, "least_direct_gap_at": "Γ", "band_gap_with_spin_orbit_eV": 6.45}, "ground_state": {"method": "r²SCAN", "program": "dft", "energy_above_hull_meV_per_atom": 0, "band_gap_eV": 5.14, "magnetic_order": "none"}, "notes_on_the_results": {"notes": ["Spin–orbit coupling doesn't change the gap in r²SCAN on this structure, and so is taken not to change HSE06's."], "on_the_method": {"known_error": "In our tests on 19 crystals other than halides to which it gave over 6 eV, HSE06 missed the measured gap, mostly an edge of absorption, by 0.65 eV on average, and was usually too narrow."}}, "run_times": {"this_property": ["HSE06 single point with band energies (20 atoms, 24 k-points, bands at 1 k-point): 29 s on 16 vCPUs (AMD EPYC).", "r²SCAN+SOC single point with band energies (20 atoms, 36 k-points, with a search for the band edges): 2.0 min on 16 vCPUs (AMD EPYC).", "Together these used 40 vCPU-minutes.", "Of these, the runs added for a study of the band edges with spin–orbit coupling used 33 vCPU-minutes."]}}